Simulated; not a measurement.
{"formula": "La3Zn2Ge", "space_group": "P-3m1", "property": "relaxed structure and formation energy", "method": {"name": "r²SCAN", "program": "dft", "known_error": "On alloys and other crystals with few anions or none in our tests, it missed measured formation enthalpies by 0.05 eV per atom and volumes by 1.5% on average. Its competing phases and elements may have used any of our builds. Put on one zero, their energies agreed within 0.13 meV per atom in nine of ten, but about one magnetic run in fifty ended in another state."}, "notes": ["A learned potential took the relaxation's first steps, and DFT finished it. No distortion of lower symmetry was looked for, except any that an order of spins or orbitals brings, so the crystal may be unstable against one.", "The hull is built from a list of measured and predicted phases of these elements, in the same method. Most of those were relaxed by a learned potential and then loosely by DFT, which in a few left the potential's cell as it was.", "The states at the Fermi level are averaged over about 0.1 eV.", "A label such as La1 counts that element's sites, in the structure's order.", "The formation energy is relative to double hcp La, hcp Zn and diamond Ge.", "Our list of phases has no other structure of this formula, so none was compared."], "structure": {"cell": {"a": 5.299, "c": 6.542}, "sites": [["La", "1a", 0, 0, 0], ["La", "2d", "1/3", "2/3", 0.3464], ["Zn", "2d", "1/3", "2/3", 0.8698], ["Ge", "1b", 0, 0, 0.5]], "relaxed_in": "r²SCAN", "before_relaxation": {"source": "a calculated one from the Alexandria database", "space_group": "P-3m1", "cell": {"a": 5.298, "c": 6.544}, "sites": [["La", "1a", 0, 0, 0], ["La", "2d", "1/3", "2/3", 0.3418], ["Zn", "2d", "1/3", "2/3", 0.8604], ["Ge", "1b", 0, 0, 0.5]]}}, "values": {"formation_energy_eV_per_atom": -0.514, "energy_above_hull_meV_per_atom": 78, "cohesive_energy_eV_per_atom": 3.62, "band_gap_eV": 0.0, "states_at_fermi_level_per_eV_per_atom": 0.96, "unenhanced_sommerfeld_coefficient_mJ_per_K2_per_mol_of_atoms": 2.25, "density_g_per_cm3": 6.47, "volume_Å3_per_atom": 26.51, "magnetic_order": "none", "dimensions_of_bonding": 3, "is_polar": false, "nearest_neighbours_Å": {"La–Zn": 3.12, "La–Ge": 3.22}, "neighbours": {"La1": "6 Zn at 3.18 Å, 2 Ge at 3.27 Å and 6 La at 3.81 Å", "La2": "5 Zn (1 at 3.12, 3 at 3.37 and 1 at 3.42 Å), 3 Ge at 3.22 Å and 6 La (3 at 3.66 and 3 at 3.81 Å)", "Zn": "8 La at 3.12 to 3.42 Å", "Ge": "8 La (6 at 3.22 and 2 at 3.27 Å) [cube]"}, "shortest_distances_of_other_pairs_Å": {"Zn–Zn": 3.5, "Zn–Ge": 3.9}, "lowest_mixture_of_other_formulas": [{"formula": "LaZn", "space_group": "Pm-3m", "share_of_atoms": 0.444, "formation_energy_eV_per_atom": -0.329, "structure_is_from": "the Materials Project"}, {"formula": "La4Ge3", "space_group": "I-43d", "share_of_atoms": 0.389, "formation_energy_eV_per_atom": -0.974, "structure_is_by_analogy": true}, {"formula": "LaZn2", "space_group": "Imma", "share_of_atoms": 0.167, "formation_energy_eV_per_atom": -0.4, "structure_is_from": "the Materials Project"}], "energy_above_that_mixture_meV_per_atom": 78}, "notes_on_the_results": {"notes": ["No lower state came from starting with parallel or opposed spins."]}, "run_times": {"relaxation_and_ground_state": ["The learned potential PET-MAD, first guess at the structure, which DFT may not use (6 atoms): 15 s on 4 vCPUs (AMD EPYC).", "r²SCAN single point, 13 runs: from 9 s (6 atoms, 288 k-points, light settings) to 26 s (6 atoms, 288 k-points, spin-polarised, light settings) on 4 vCPUs (AMD EPYC), summing to 3.6 min.", "r²SCAN single point, 3 runs (12 atoms, 144 k-points, spin-polarised, light settings): 14 to 15 s each on 16 vCPUs (AMD EPYC), summing to 43 s.", "r²SCAN relaxation (6 atoms, 288 k-points, 5 steps): 19 s on 4 vCPUs (AMD EPYC).", "r²SCAN single point with band energies (6 atoms, 288 k-points, bands at 170 k-points): 23 s on 4 vCPUs (AMD EPYC).", "Together these used 30 vCPU-minutes."]}}